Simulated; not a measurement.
{"formula": "SnWO4", "space_group": "P2_1/c", "property": "effective masses", "method": {"name": "r²SCAN without spin–orbit coupling or phonons, as the bare bands' conductivity masses, averaged over each edge's carriers at 300 K", "program": "The DFT code and BoltzTraP2 26.3.1"}, "notes": ["A carrier's mass is the harmonic mean over directions.", "The distance to the next band is the least at one k-point, among the states within 0.1 eV of the edge.", "Spin–orbit coupling on its heavy atoms can change the masses markedly.", "Coordinates of k are in the reciprocal axes of the conventional cell.", "The remaining notes are on the crystal's structure and ground state.", "The gap in r²SCAN is typically 20 to 30% too narrow, by our tests."], "caution": "Some of these results are doubtful; see the notes after them.", "structure": {"cell": {"a": 5.467, "b": 4.932, "c": 13.456, "beta": 104.78}, "sites": [["Sn", "4e", 0.1793, 0.2396, 0.1568], ["W", "4e", 0.3775, 0.2427, 0.9253], ["O", "4e", 0.0769, 0.1072, 0.371], ["O", "4e", 0.2753, 0.5471, 0.4927], ["O", "4e", 0.4032, 0.0558, 0.5701], ["O", "4e", 0.4225, 0.0958, 0.8082]], "relaxed_in": "r²SCAN", "starting_structure": "a guess, made by putting other elements into another crystal's structure, and relaxing or resizing it with learned potentials"}, "values": {"electron_mass_mₑ": 3.1, "electron_masses_by_direction_mₑ": {"at 2° from the normal to the ab plane": 2.1, "along b": 3.4, "at 2° from a": 5.5}, "electron_density_of_states_mass_mₑ": 5.7, "effective_density_of_conduction_states_at_300_K_per_cm3": 3.4e+20, "conduction_bottom_at": "near k = (0.17, 0, −0.21)", "distance_to_the_next_conduction_band_eV": 0.0, "hole_mass_mₑ": 1.8, "hole_masses_by_direction_mₑ": {"at 26° from the normal to the bc plane": 0.89, "at 6° from [10−1]": 2.6, "along b": 7.9}, "hole_density_of_states_mass_mₑ": 4.2, "effective_density_of_valence_states_at_300_K_per_cm3": 2.2e+20, "valence_top_at": "near k = (0.5, 0.11, 0)", "distance_to_the_next_valence_band_eV": 0.0}, "ground_state": {"method": "r²SCAN", "program": "dft", "energy_above_hull_meV_per_atom": 26, "magnetic_order": "none"}, "notes_on_the_results": {"notes": ["The conduction band comes within 0.02 eV of its bottom at a point near k = (0.5, 0.11, 0) too.", "HSE06 puts the valence top near k = (0.5, 0.2, 0), so the holes' masses may differ from these.", "The remaining notes are on the crystal's structure and ground state.", "Another structure of this formula, a measured one (COD 9007595) in space group Pnna, lies 24 meV per atom below the crystal."], "on_the_method": {"known_error": "We have no test on bands as narrow as its electrons', whose masses depend strongly on the functional, and whose real carriers often hop as small polarons, while in our tests the holes' masses of nine semiconductors were 13% off HSE06's."}}, "run_times": {"this_property": ["r²SCAN single point with band energies, 6 runs (24 atoms, 32 k-points): from 13 s (bands at 46 k-points) to 30 s (bands at 320 k-points) on 16 vCPUs (AMD EPYC), summing to 2.4 min.", "r²SCAN single point with band energies (24 atoms, 32 k-points, bands at 2 k-points): 13 s on 4 vCPUs (AMD EPYC).", "BoltzTraP2, band interpolation and Boltzmann transport (24 atoms, 8 bands, 665 irreducible k-points): 20 s on 4 vCPUs (AMD EPYC).", "Together these used 40 vCPU-minutes."]}}